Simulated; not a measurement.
{"formula": "BaCa2Ti2O7", "space_group": "I4/mmm", "property": "electronic permittivity and Born charges", "method": {"name": "HSE06 perturbation theory, with the ions held, on the structure from r²SCAN", "program": "dft", "known_error": "In our tests of HSE06 on 19 crystals without moments, the electronic permittivity was typically 2% from the measured one, and at worst 35% too low."}, "notes": ["The indices and the reflectance, at normal incidence, hold well below the gap and above the vibrations, and the polarisability is by Clausius and Mossotti's relation. A single permittivity is a mean over directions, and the single index and the reflectance follow from the mean electronic permittivity. The principal indices are listed lowest first, and the birefringence is their spread.", "Tensors have x along a and y in the plane of a and b, and a Born tensor is that of the atom at its site's listed position, with a row for each direction of the field. An element's sites are numbered in the structure's order.", "The structure's stability wasn't tested in HSE06.", "The remaining notes are on the crystal's structure and ground state.", "The gap in r²SCAN is typically 20 to 30% too narrow, by our tests."], "structure": {"cell": {"a": 3.914, "c": 19.777}, "sites": [["Ba", "2a", 0, 0, 0], ["Ca", "4e", 0, 0, 0.1855], ["Ti", "4e", 0, 0, 0.3945], ["O", "2b", 0, 0, 0.5], ["O", "4e", 0, 0, 0.2989], ["O", "8g", 0, 0.5, 0.1052]], "relaxed_in": "r²SCAN", "starting_structure": "a calculated one, made by putting other elements into a structure from the Materials Project or the Crystallography Open Database and relaxing it with the learned potential PET-OMat"}, "values": {"electronic_permittivity": 4.56, "refractive_index": 2.14, "principal_refractive_indices": [2.129, 2.139, 2.139], "birefringence": 0.01, "reflectance_below_the_gap": 0.131, "electronic_polarisability_Å3_per_formula_unit": 19.6, "electronic_permittivity_tensor": [[4.58, 0, 0], [0, 4.58, 0], [0, 0, 4.53]], "born_charges_e": [{"site": "Ba", "mean": 2.68, "tensor": [[2.82, 0, 0], [0, 2.82, 0], [0, 0, 2.39]]}, {"site": "Ca", "mean": 2.5, "tensor": [[2.3, 0, 0], [0, 2.3, 0], [0, 0, 2.9]]}, {"site": "Ti", "mean": 6.3, "tensor": [[6.55, 0, 0], [0, 6.55, 0], [0, 0, 5.78]]}, {"site": "O1", "mean": -2.95, "tensor": [[-2.25, 0, 0], [0, -2.25, 0], [0, 0, -4.35]]}, {"site": "O2", "mean": -2.68, "tensor": [[-1.86, 0, 0], [0, -1.86, 0], [0, 0, -4.32]]}, {"site": "O3", "mean": -2.99, "tensor": [[-5.26, 0, 0], [0, -2.02, 0], [0, 0, -1.69]]}]}, "ground_state": {"method": "r²SCAN", "program": "dft", "energy_above_hull_meV_per_atom": 26, "magnetic_order": "none"}, "run_times": {"this_property": ["HSE06 single point (12 atoms, 25 k-points): 6 s on 16 vCPUs (AMD EPYC).", "HSE06 DFPT permittivity and Born charges with their ground state (12 atoms, 25 k-points): 1.8 min on 16 vCPUs (AMD EPYC).", "Together these used 30 vCPU-minutes."]}}